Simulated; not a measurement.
{"formula": "Mo2CoB2", "space_group": "Immm", "property": "surface energy and work function", "of": {"face": "(0 1 1)", "termination": "half a plane of Co, with MoB at 1.13 Å beneath it as cut"}, "method": {"name": "r²SCAN on a slab", "program": "dft", "known_error": "In our r²SCAN tests, work functions were 0.2 eV too low on average and up to 0.7 (37 faces of 16 crystals), and five elements' mean surface energies within 21% of measurement; compounds' are untested."}, "notes": ["The slab has no spin, so any moment that Co would take up at the face is left out.", "The surface stress is rough: in our test on one face of a metal, it went from 0.8 to 1.9 N/m with the mesh and the thickness.", "The cut leaves half of one plane on each side, and a face that ends in a whole plane can have very different values.", "The cut breaks 30.2 Mo–Co (2.64 to 2.68 Å), 15.1 Co–B (2.07 Å), 15.1 Mo–B (2.50 Å) and 15.1 Mo–Mo (2.85 Å) bonds per nm², for the two new faces together.", "The slab is bare and stoichiometric. A learned potential (PET-OMat) chose its cut and starting positions, from which r²SCAN relaxed it. A reconstruction may have been missed, and no other thickness was tried."], "structure": {"cell": {"a": 3.154, "b": 4.538, "c": 7.08}, "sites": [["Mo", "4i", 0, 0, 0.2993], ["Co", "2b", 0, 0.5, 0.5], ["B", "4g", 0, 0.2943, 0]], "relaxed_in": "r²SCAN", "starting_structure": "a calculated one from the Materials Project", "slab": {"atoms": 40, "thickness_A": 15.3, "surface_cell": {"a": 4.49, "b": 6.31, "gamma": 110.6}}}, "values": {"surface_energy_J_per_m2": 3.77, "work_function_eV": 4.39, "tensile_surface_stress_averaged_over_directions_N_per_m": 3.5, "outer_atoms_move_out_from_slab_middle_A": {"Co": -0.18}}, "ground_state": {"method": "r²SCAN", "program": "dft", "energy_above_hull_meV_per_atom": 0, "magnetic_order": "none"}, "notes_on_the_results": {"notes": ["Another cut of this face gives 3.6 J/m²."]}, "run_times": {"this_property": ["The learned potential PET-OMat, first guess at the structure, which DFT may not use (5 atoms): 10 s on 4 vCPUs (Intel Xeon).", "The learned potential PET-OMat, screening and relaxations of candidate slabs, 3 runs (at most 112 atoms): from 27 s (1 face) to 82 s (12 faces) on 16 vCPUs, summing to 2.3 min.", "r²SCAN relaxation in a fixed cell, 6 runs (cell with vacuum): from 34 s (30 atoms, 63 k-points, 5 steps) to 61 s (40 atoms, 54 k-points, 5 steps) on 16 vCPUs, summing to 4.2 min.", "r²SCAN single point, 9 runs: from 24 s (20 atoms, 324 k-points, cell with vacuum) to 69 s (40 atoms, 117 k-points, cell with vacuum) on 16 vCPUs (AMD EPYC), summing to 5.8 min.", "r²SCAN single point, 2 runs (5 atoms): 54 s (4,160 k-points) and 57 s (4,104 k-points) on 4 vCPUs (AMD EPYC).", "Together these used 3.4 vCPU-hours.", "These runs were for 6 cuts of its faces together."]}}